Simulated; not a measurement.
{"formula": "K2MnSe2", "space_group": "Ibam", "property": "band gap and magnetic moments under pressure", "method": {"name": "r²SCAN+rVV10, from cells of slightly less and more volume with the shape and atoms relaxed, at 0 K", "program": "dft", "known_error": "In our tests of r²SCAN on nine mostly stiff crystals without moments, the gap's dE/d ln V was on average 1.0 eV from the measured one and its dE/dP 7 meV per GPa, though a soft crystal's error per GPa can be many times that, and those tests say nothing of a magnet's slopes."}, "notes": ["The remaining notes are on the crystal's structure and ground state.", "Without a U, the gap in r²SCAN+rVV10 of a compound with moments on an open d shell can be several times too narrow.", "r²SCAN+rVV10 can choose the wrong magnetic order, or give one to a crystal that really has none."], "structure": {"cell": {"a": 7.065, "b": 13.13, "c": 6.327}, "sites": [["K", "8j", 0.1634, 0.3543, 0], ["Mn", "4a", 0, 0, 0.25], ["Se", "8j", 0.1981, 0.1061, 0]], "relaxed_in": "r²SCAN+rVV10", "starting_structure": "a measured one from the Crystallography Open Database"}, "values": {"gap_slope_with_pressure_meV_per_GPa": 141, "gap_slope_with_log_volume_eV": -3.66, "least_direct_gap_slope_with_log_volume_eV": -3.34, "log_moment_slope_with_log_volume": 0.13, "hydrostatic_bulk_modulus_GPa": 26.0}, "ground_state": {"method": "r²SCAN+rVV10", "program": "dft", "energy_above_hull_meV_per_atom": 0, "band_gap_eV": 2.62, "magnetic_order": "antiferromagnetic"}, "notes_on_the_results": {"notes": ["With 2% less and more volume (steps of 0.02 in ln V), and the shape and atoms relaxed, in the same magnetic order, the pressure changes by +0.55 and −0.49 GPa, which is a bulk modulus of 26.0 GPa. Each 1% of volume changes a by 0.38%, b by 0.32% and c by 0.30%.", "The r²SCAN+rVV10 gap changes by +74 meV when squeezed and by −72 meV when stretched, so dE/d ln V is −3.66 eV and dE/dP is 140.5 meV per GPa.", "The least direct gap changes by +68 meV when squeezed and by −66 meV when stretched, so its dE/d ln V is −3.34 eV and its dE/dP is 128.4 meV per GPa.", "The integral of the spin density's size, which is 0.94 μB per atom, changes by −0.27% when squeezed and by +0.25% when stretched, so d ln m/d ln V is 0.13."]}, "run_times": {"this_property": ["r²SCAN+rVV10 relaxation in a fixed cell, 6 runs (10 atoms, 128 k-points, spin-polarised): from 17 s (1 step) to 41 s (3 steps) on 16 vCPUs (AMD EPYC), summing to 3.0 min.", "r²SCAN+rVV10 single point with band energies, 3 runs (10 atoms, 128 k-points, bands at 38 k-points, spin-polarised): 22 to 27 s each on 16 vCPUs (AMD EPYC), summing to 74 s.", "Together these used 67 vCPU-minutes."]}}